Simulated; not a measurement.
{"formula": "C13H9BrN4", "space_group": "Cc", "property": "effective masses", "method": {"name": "r²SCAN+rVV10 without spin–orbit coupling or phonons, as the bare bands' conductivity masses, averaged over each edge's carriers at 300 K", "program": "The DFT code and BoltzTraP2 26.3.1", "known_error": "We have no test on crystals of molecules or on bands as narrow as its electrons', whose masses depend strongly on the functional, and whose real carriers often hop as small polarons."}, "notes": ["A carrier's mass is the harmonic mean over directions.", "The distance to the next band is the least at one k-point, among the states within 0.1 eV of the edge.", "Values are capped at 50 mₑ. A heavier mass is only rough, and the interpolation's noise can make it far too light.", "Coordinates of k are in the reciprocal axes of the conventional cell.", "The remaining notes are on the crystal's structure and ground state.", "In a crystal of molecules, the gap in r²SCAN+rVV10 was typically 35 to 45% narrower than by G₀W₀ in our tests."], "values": {"electron_mass_mₑ": 5.3, "electron_masses_by_direction_mₑ": {"at 5° from [101]": 2.4, "along b": 10, "along [10−1]": 19}, "electron_density_of_states_mass_mₑ": 7.2, "effective_density_of_conduction_states_at_300_K_per_cm3": 4.8e+20, "conduction_bottom_at": "near k = (0.32, 0, −0.28)", "distance_to_the_next_conduction_band_eV": 0.0, "hole_mass_mₑ": 2.5, "hole_masses_by_direction_mₑ": {"at 3° from [101]": 0.86, "at 4° from [10−1]": 37, "along b": "over 50"}, "hole_density_of_states_mass_mₑ": 8.1, "effective_density_of_valence_states_at_300_K_per_cm3": 5.7e+20, "valence_top_at": "zone-boundary point k = (0, 1, 0)", "distance_to_the_next_valence_band_eV": 0.13}, "structure": {"cell": {"a": 10.846, "b": 10.996, "c": 9.693, "beta": 93.03}, "sites": [["C", "4a", 0, 0.0684, 0], ["C", "4a", 0.0168, 0.2754, 0.0799], ["C", "4a", 0.0314, 0.1515, 0.1047], ["C", "4a", 0.1906, 0.2966, 0.6129], ["C", "4a", 0.2096, 0.3901, 0.7078], ["C", "4a", 0.2168, 0.1764, 0.6464], ["C", "4a", 0.2535, 0.3619, 0.8411], ["C", "4a", 0.2604, 0.1483, 0.7794], ["C", "4a", 0.2776, 0.2412, 0.8756], ["C", "4a", 0.3928, 0.2225, 0.2129], ["C", "4a", 0.441, 0.2664, 0.3465], ["C", "4a", 0.4557, 0.3909, 0.3713], ["C", "4a", 0.4716, 0.1833, 0.4518], ["H", "4a", 0.0084, 0.0285, 0.5193], ["H", "4a", 0.0386, 0.3412, 0.1608], ["H", "4a", 0.0667, 0.1199, 0.2052], ["H", "4a", 0.1902, 0.4836, 0.6793], ["H", "4a", 0.2061, 0.105, 0.5699], ["H", "4a", 0.2675, 0.4327, 0.9177], ["H", "4a", 0.2835, 0.0554, 0.8063], ["H", "4a", 0.4314, 0.4549, 0.2894], ["H", "4a", 0.4591, 0.0868, 0.4334], ["N", "4a", 0.3213, 0.2114, 0.0114], ["N", "4a", 0.3359, 0.0971, 0.0537], ["N", "4a", 0.3551, 0.293, 0.1069], ["N", "4a", 0.3813, 0.1027, 0.1807], ["Br", "4a", 0.1253, 0.3323, 0.4317]], "relaxed_in": "r²SCAN+rVV10", "starting_structure": "a measured one from the Crystallography Open Database"}, "ground_state": {"method": "r²SCAN+rVV10", "program": "dft", "energy_above_hull_meV_per_atom": 318, "magnetic_order": "none"}, "notes_on_the_results": {"notes": ["Holes, whose edge lies at the zone-boundary point k = (0, 1, 0): 0.86 mₑ at 3° from [101], 36.9 at 4° from [10−1] and 1100 along b, with a harmonic mean of 2.52. Their density-of-states mass, with all bands and valleys, is 8.05 mₑ. At the edge's own wavevector, the next band lies 0.46 eV lower. Among the states within 0.1 eV of the edge, that vertical distance falls to about 0.13 eV.", "The remaining notes are on the crystal's structure and ground state.", "Its volume ends 7% smaller than in the measured structure from which it began. The calculation leaves out thermal and zero-point expansion."]}, "run_times": {"this_property": ["r²SCAN+rVV10 single point with band energies, 7 runs (54 atoms, 18 k-points): from 8 s (bands at 1 k-point) to 2.1 min (bands at 320 k-points) on 16 vCPUs (Intel Xeon), summing to 7.9 min.", "BoltzTraP2, band interpolation and Boltzmann transport (54 atoms, 5 bands, 723 irreducible k-points): 18 s on 4 vCPUs (AMD EPYC).", "Together these used 2.1 vCPU-hours."]}}